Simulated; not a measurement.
{"formula": "GaAl3O6", "space_group": "R-3", "property": "point defect", "of": {"defect": "Mg on Ga's site"}, "method": {"name": "r²SCAN supercell at one k-point, searched from several starting structures in PBEsol, relaxed in VASP, given its energies by single points in our DFT code, corrected for its size, and set against HSE06's band edges", "program": "VASP 6.6.1 for the supercells' structures, with our DFT code for their energies, our DFT code for the band edges and the permittivity, and pydefect 0.10.1 for the correction", "known_error": "Twenty-four acceptors' levels were 0.26 eV from measured ones on average, and mostly too deep, and localised holes were up to 0.8 eV too deep; formation energies were 0.5 eV off for Schottky and Frenkel pairs, nearly all in halides, and a like calculation of neutral oxygen vacancies was 0.8 eV off. All those tests but the oxygen vacancies' had VASP's energies for the supercells, and not our DFT code's. The cells weren't relaxed again in our DFT code, which would usually change the energies only slightly. A capture's relaxation and emission peak are more sensitive to that."}, "notes": ["Charges from +1 to −1 were calculated, in a supercell of 80 atoms whose images lie 9.6 Å apart. There, at one mean-value k-point, away from Γ, VASP relaxed six defect structures with PBEsol, and then, with r²SCAN, the best at each charge that the defect held. A relaxation stops, often at its first step in the second functional, once it is predicted to gain under 4 meV more in the first or 8 meV in the second, and that gain is counted. One that runs out of steps may have up to 50 meV left. The size correction (after Kumagai and Oba) uses a static permittivity of 10.0 to 12.8 by axis.", "The remaining notes are on the crystal's structure and ground state.", "The gap in r²SCAN is typically 20 to 30% too narrow, by our tests."], "caution": "Some of these results are doubtful; see the notes after them.", "structure": {"cell": {"a": 4.816, "c": 26.233}, "sites": [["Ga", "6c", 0, 0, 0.0722], ["Al", "6c", 0, 0, 0.1751], ["Al", "6c", 0, 0, 0.3246], ["Al", "6c", 0, 0, 0.4272], ["O", "18f", 0.0011, 0.3114, 0.1259], ["O", "18f", 0.0115, 0.7051, 0.3746]], "relaxed_in": "r²SCAN", "starting_structure": "an ordered model of a disordered alloy, made by putting other elements into a structure from the Materials Project or the Crystallography Open Database and relaxing it with the learned potential PET-OMat"}, "values": {"host_band_gap_eV": 6.88, "stable_charges": [0, -1], "further_charges_may_be_stable": true, "transition_levels": [{"charges": "0/-1", "above_valence_band_eV": 1.56, "below_conduction_band_eV": 5.32, "kind": "hole localised at the defect"}], "formation_energy_with_fermi_level_at_valence_band_top_eV": {"0": 1.99, "-1": 3.55}, "formation_energy_with_fermi_level_in_mid_gap_eV": 0.11, "growth_for_these_energies": {"favours_the_defect": "most", "chemical_potentials_from_elements_at_0_K_eV": {"Mg": -5.29, "Ga": -3.57}, "in_equilibrium_with": ["the phases into which the crystal would decompose, in its place", "O₂ gas at 1000 K and 1 bar", "solid Al₂O₃ from the Materials Project", "solid MgGaAlO₄ from OQMD"]}, "unpaired_electrons": {"0": 1, "-1": 0}, "capture_of_a_carrier": {"charge_before": 0, "captures": "electron", "zero_phonon_line_eV": 5.32, "relaxation_energy_eV": 1.42, "mean_phonon_energy_meV": 73, "huang_rhys_factor": 19.3, "classical_barrier_to_nonradiative_capture_eV": 2.68, "emission_peak_if_radiative_eV": 3.9, "emission_width_at_300_K_eV": 0.81}}, "ground_state": {"method": "r²SCAN", "program": "our DFT code", "energy_above_hull_meV_per_atom": 13, "magnetic_order": "none"}, "notes_on_the_results": {"notes": ["Aligned by the mean electrostatic potential, HSE06's valence-band top lies 0.87 eV below r²SCAN's, and its conduction-band bottom 0.18 eV above r²SCAN's, whose gap is 5.83 eV with the supercell's settings. Unless it is said below, a deep level stays put while those edges move, so its depth changes by that edge's shift.", "The formation energies and levels are from single points in our DFT code with r²SCAN, at the same k-point, on the structures that VASP relaxed: the perfect cell's and the defect's at charges of +1, 0 and −1, and also as the trapped hole distorts it. The elements' energies are our DFT code's too, as the chemical potentials are. The structures, the spins, the orbitals that decide which states count and the relaxation that follows a capture are VASP's. So are r²SCAN's own gap and band edges above, and the energy by which the perfect crystal traps a carrier, which therefore compares only roughly with the energies here.", "At the level (0/−1) the hole is localised on a single O (one with 3 Al and 1 Mg neighbours). Its energy is taken from the orbital that it empties, in the distorted cell with that orbital filled, since r²SCAN would spread it out, and moves with the valence-band top from r²SCAN to HSE06. It isn't known whether the defect can turn positive, since no starting structure put a second hole into the first one's distortion.", "At a charge of −1, it has 6 O at 1.95 to 2.10 Å, where Ga had 6 O at 1.91 to 2.06 Å. At a charge of 0 the defect has the localised hole. 76% of its orbital is on one O, with 7% on another O nearby. The first O's 3 bonds to Al, of 1.83 to 1.94 Å, lengthen by between 0.07 and 0.15 Å, and its bond to Mg, of 2.10 Å, lengthens by 0.21 Å.", "These energies put the crystal 13 meV per atom above its competing phases of other formulas, which is within the functional's error, so it is taken as level with them, which narrows the chemical potentials' range or fixes them.", "At a charge of 0 the defect can capture an electron from the conduction-band bottom, which frees 5.32 eV. The atoms then move, by 1.6 amu^½ Å in mass-weighted distance, and give 1.42 eV to phonons, so the emission peaks at 3.90 eV. Of that relaxation, 0.43 eV is the correction for the cell's size, mostly for the ions' polarisation beyond it. The motion and its forces are only those within the cell. By the forces that set off that motion, the phonons' mean energy is 73 meV, and so the Huang–Rhys factor is 19. That makes the band 0.76 eV wide at half its height in the cold, and 0.81 eV at 300 K. The two states' parabolas cross 2.7 eV up, which is the classical barrier to capture without light. Any error in HSE06's gap passes into these energies. Stiff modes rule the phonons' mean energy, so the Huang–Rhys factor is a lower bound. The electron is taken from its band's edge, though by this method it first traps itself in this crystal, by perhaps 0.16 eV, which would lower the zero-phonon line by as much. In our tests in GaN, this method's emission peaks were 0.15 to 0.9 eV too low.", "By this method a hole also traps itself in the perfect crystal, by 0.88 eV, so no more than the rest of its depth binds it to the defect.", "O₂ is taken as no richer than at 1000 K and 1 bar, and all else is at 0 K. With the Fermi level less than 3.33 eV below the conduction-band bottom its energy is below zero, so it would form until it had pushed the Fermi level back.", "Only the nearest neighbours are listed, so longer bonds may be left out. HSE06 often makes so wide a gap too narrow, by a few tenths of an eV or, in the widest, by over 2 eV, so levels may lie further from one edge or both than is given, and one just inside the true gap may be missed. The edges' error also passes into the formation energies of charged states, and of those with a shallow or localised carrier."]}, "run_times": {"this_property": ["Our DFT code, r²SCAN single point, 6 runs: from 4 s (20 atoms, 50 k-points) to 84 s (80 atoms, 1 k-point, spin-polarised) on 4 vCPUs, summing to 4.4 min.", "Our DFT code, HSE06 single point with band energies (20 atoms, 32 k-points, bands at 1 k-point): 32 s on 16 vCPUs (AMD EPYC).", "Our DFT code, r²SCAN single point with band energies, 2 runs (20 atoms, 108 k-points): 10 s (bands at 4 k-points) and 19 s (bands at 14 k-points) on 4 vCPUs.", "Our DFT code, r²SCAN DFPT Γ-point phonons, permittivity and Born charges with their ground state (20 atoms, 50 k-points, 50-point k-mesh for the density and further k-points of its own for the field's response): 23 s on 16 vCPUs (AMD EPYC).", "pydefect, finite-size charge corrections, 14 runs: 2 to 4 s each on 4 vCPUs, summing to 33 s.", "Its runs, timed or not, include those on the perfect crystal, and any on an element, but not those behind its hull of competing phases."]}}